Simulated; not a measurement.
{"reaction": "[Ga(H₂O)₆]³⁺ + CH₅N ⇌ [Ga(CH₅N)(H₂O)₅]³⁺ + H₂O", "what": "Binding of CH₅N, to give Ga(III) with 1 × methylamine, at a net charge of +3", "ligand": {"name": "methylamine", "as_a_neutral_molecule": "CH₅N", "SMILES_without_its_movable_protons,_and_with_its_donors_numbered": "C[NH2:1]"}, "about": "An equilibrium in water at 25 °C and infinite dilution, of the sort that decides what wet etches, cleans and polishes dissolve and keep in solution. A complex here has one central atom, and is given in its lowest form found, with whatever number of bound waters that has. Ions and ligands are crossed to fill series, so many of these species would really precipitate, polymerise or react further, or form too slowly to be seen, and none of that is considered.", "series": ["Binding of CH₅N, to give M(III) with 1 × methylamine, at a net charge of +3", "Binding of L, with a charge of 0, to give Ga(III) with 1 × L, at a net charge of +3", "Binding of CH₅N, to give Ga(III) with n × methylamine, at a net charge of +3"], "method": {"solvent": "There are two models of the water, both inside a continuum. The fuller one gives each solute 12 explicit outer waters, beyond any that are bound to its centre. The other has no outer waters. The continuum has no hydrogen bonds, and hydrates small or highly charged ions too weakly, so without outer waters a reaction that neutralises charge is often too favourable by many powers of ten.", "structures": "The learned potential OrbMol-v2, with a cheap continuum and corrections from DFT, searched the number of bound waters, the donors, the protons' places, the shape and the conformation. The lowest forms were then relaxed in B3LYP-D4 by PySCF, in C-PCM water with SMD's radii, with def2-SVP on H to F, def2-TZVP on heavier atoms (less the main groups' f functions), and diffuse functions on N, chalcogens and halogens. They were ranked by their free energy in ωB97M-V, the main method, less 8 kJ/mol for each bound water, which is our estimate of its gain from outer waters. The lowest was given outer waters, as were any close second and any likely form with one or two more bound waters, which may last only among outer ones. The lowest of those was then taken, by that method and the potential's vibrations, or by DFT's own where those were in doubt. It's used in every method. The model with no outer waters uses the form from which that cluster was begun, which needn't be its own lowest. Except under its clusters, a species is described below as it is with no outer waters.", "outer_waters": "The learned potential searched about 250 arrangements of the outer waters on that form, and B3LYP-D4 relaxed the whole of the likeliest cluster in which the solute keeps its protons and ligands. Its vibrations are from one-sided differences of DFT's forces, less the potential's estimate of their anharmonic error. A solute X has the chemical potential of X(H₂O)₁₂, less that of (H₂O)₁₂ at a twelfth of the liquid's concentration. One minimum so stands for the liquid's many arrangements. Bound waters may come off as it relaxes, which leaves more than 12 outer ones, and those further ones are subtracted at water's own chemical potential. The solute's conformation isn't searched again among the waters, so it may keep an inner hydrogen bond that they would really open. A free ligand, or an ion with only water's ligands, usually has the mean of two or three independent searches. Any CCSD(T) value with outer waters is ωB97M-V's, plus what CCSD(T) changes in the reaction without them, in which each proton is for this counted as H₃O⁺ less H₂O. There is none if a species has another form among the waters.", "free_energies": "All methods share the terms for nuclear motion: a rigid rotor with B3LYP-D4's unscaled harmonic vibrations, from differences of its forces, with Grimme's free-rotor entropy for modes under about 100 cm⁻¹. Small imaginary wavenumbers, which waters' nearly free turns often give, count as real. The terms include the spin's multiplicity and the symmetry number, which for a complex and its clusters is that of its donors on the nearest ideal polyhedron, halved if it's chiral and its ligand isn't. A linear complex has the whole molecule's, if that is larger. Other forms, conformers and orbital degeneracy aren't counted. Solutes are at 1 mol/L, and water is the pure liquid.", "energies": "Final energies are single points by PySCF, in the def2-TZVPD basis with density fitting, in SMD's continuum of water at 25 °C, with SMD18's radii for Br and I and at least 2 Å for each metal. Elements past Kr have def2's scalar-relativistic core potentials, and there is no other relativity, no spin–orbit coupling and no counterpoise correction. The second continuum is C-PCM, with 1.2 times the van der Waals radii (1.32 Å for H, and at least 2.4 Å for metals) and no surface tensions. The values in a vacuum are on the same structures. There most ions with two or more negative charges don't bind their last electrons, which only the basis holds in. CCSD(T) is a composite estimate of its basis limit in a vacuum, with ωB97M-V's solvation energy added: Hartree–Fock in quadruple zeta, MP2's correlation extrapolated from triple and quadruple zeta (both by PySCF), and Psi4's DLPNO-CCSD(T) less its local MP2 in triple zeta, with its normal cut-offs, but for a tight one on pairs and looser ones on triples. The bases are jun-cc-pV(n+d)Z for H, B to F and Al to Cl, cc-pwCVnZ for the d block, and aug-cc-pwCVnZ less its highest diffuse shell for the heavier p block, with core potentials from Cu on. The d block's outer cores and the heavier p block's d shells are correlated, and other cores are frozen. On 14 small reactions of ours, the local approximation was 0.014 eV (0.6% of their mean size) from canonical CCSD(T) on average, and at most 0.04 eV (3%), and bound every complex a little too weakly.", "water": "With outer waters, a water molecule's chemical potential is the step from (H₂O)₁₂ to (H₂O)₁₃, by the means of about 16 searches of each. Without them, it's that of one molecule in the continuum, at 55.34 mol/L.", "properties": "Charges, spins and Wiberg's bond orders are of ωB97M-V's orbitals in SMD, in intrinsic atomic orbitals that are built on the free atoms' Hartree–Fock orbitals. The frontier levels are that calculation's too, where the lowest empty one is often a diffuse state, and the dipole is about the centre of mass.", "tests": "Of 464 species that were searched again with twice the starts, 13 came out over 14 kJ/mol lower with outer waters, which is 2.5 powers of ten in a constant, and 13 as much higher. The largest fall was 25 kJ/mol. Of 925 searches of outer waters on ions that had several, 1 ended over 25 kJ/mol above their middle one, or the lower of two. Such a stray is left out, but wouldn't be noticed in a complex with a ligand, which nearly always has only one. In 189 reactions with no outer waters, ωB97M-V/def2-QZVPPD was 2.9 kJ/mol from the main method on average (4.2% of their free energies' mean size). In 189 reactions with no outer waters, ωB97M-V by Psi4 was 0.9 kJ/mol from the main method on average (1.3% of their free energies' mean size).", "runs": "The runs below include those on rival forms, whose warnings needn't apply to the forms that are used."}, "results": [{"model": "with 12 outer waters", "equation": "[Ga(H₂O)₆]³⁺ + CH₅N ⇌ [Ga(CH₅N)(H₂O)₅]³⁺ + H₂O", "known_error": "Against 553 binding constants that were measured, or follow from measured constants, ωB97M-V's values with 12 outer waters were 2.5 powers of ten off on average (50% of their mean size), with a mean error of +1.8. The other methods' average misses were: PBE0-D3(BJ) 3.3, r²SCAN-D4 2.9, CCSD(T) 2.5 (on 131). Between like-charged cases that differ only in the ion or the ligand, the 2741 changes were off by 67% of their measured mean size, and 92% of the 1754 of a power of ten or more had the right sign. Within one oxidation state, the 2708 changes were off by 67% of their measured mean size, and 92% of the 1736 of a power of ten or more had the right sign. The check of ωB97M-V, whose marks were 2 powers of ten, 50% and 85%, was missed. For the 270 with a ligand that we class, like this one, as binding by one donor, the mean error was +0.3, with a standard deviation of 1.9. For the 7 with this ion, the mean error was +3.3, with a standard deviation of 3.2. For the 2 with this ligand, the mean error was +2.9. Too few have this case's charges to give an error for those.", "scatter": "Independent searches of one solute's outer waters scatter by about 6 kJ/mol, which here is a standard deviation of about 1.3 in the value.", "log₁₀ K of binding": {"ωB97M-V": 6.8, "PBE0-D3(BJ)": 7.0, "r²SCAN-D4": 6.2, "CCSD(T)": 7.7}, "agreement": "The 4 methods agree in sign, and span 1.5, or 22% of ωB97M-V's value. They share the structures and the model of the water, whose errors aren't in that spread."}, {"model": "with no outer waters", "equation": "[Ga(H₂O)₆]³⁺ + CH₅N ⇌ [Ga(CH₅N)(H₂O)₅]³⁺ + H₂O", "known_error": "Against 553 binding constants that were measured, or follow from measured constants, ωB97M-V's values with no outer waters were 9.3 powers of ten off on average (185% of their mean size), with a mean error of +9.3. The other methods' average misses were: PBE0-D3(BJ) 10.0, r²SCAN-D4 10.1, LC-ωPBE-D3(BJ) 10.4, CCSD(T) 9.1 (on 188). Between like-charged cases that differ only in the ion or the ligand, the 2741 changes were off by 121% of their measured mean size, and 93% of the 1754 of a power of ten or more had the right sign. Within one oxidation state, the 2708 changes were off by 120% of their measured mean size, and 93% of the 1736 of a power of ten or more had the right sign. The check of ωB97M-V, whose marks were 2 powers of ten, 50% and 85%, was missed. For the 270 with a ligand that we class, like this one, as binding by one donor, the mean error was +6.9, with a standard deviation of 5.1. For the 7 with this ion, the mean error was +16.2, with a standard deviation of 8.6. For the 2 with this ligand, the mean error was +3.0. Too few have this case's charges to give an error for those.", "log₁₀ K of binding": {"ωB97M-V": 6.7, "PBE0-D3(BJ)": 7.4, "r²SCAN-D4": 6.7, "LC-ωPBE-D3(BJ)": 7.7, "CCSD(T)": 7.6}, "agreement": "The 5 methods agree in sign, and span 1.0, or 15% of ωB97M-V's value. They share the structures and the model of the water, whose errors aren't in that spread.", "in_another_continuum": {"ωB97M-V in C-PCM": 8.9}}], "free_energy's_parts_kJ_per_mol": {"ωB97M-V energy in a vacuum": -107.1, "ωB97M-V SMD solvation": 51.7, "B3LYP-D4 nuclear motion, with spin and symmetry": 17.0, "total with no outer waters": -38.4, "ωB97M-V change to the model with outer waters": -0.5, "total with 12 outer waters": -38.9}, "species": [{"species": "[Ga(H₂O)₆]³⁺", "spin": "singlet", "coordination_number": 6, "shape": "octahedral", "bonds_to_the_centre": [{"donor": "H₂O", "B3LYP-D4_lengths_Å": [1.991, 1.992, 1.993, 1.997, 1.997, 1.997], "ωB97M-V_bond_orders": [0.4, 0.4, 0.4, 0.41, 0.41, 0.41]}], "ωB97M-V_charges_e": {"Ga": 1.45, "H₂O, on average": 0.26}, "most_positive_proton": {"on": "O", "ωB97M-V_charge_e": 0.459, "B3LYP-D4_bond_length_Å": 0.974}, "ωB97M-V_levels_eV": {"highest filled": -13.334, "lowest empty": 0.024}, "ωB97M-V_dipole_D": 5.44, "ωB97M-V_SMD_solvation_energy_kJ_per_mol": -2002.0, "CCSD_T1_diagnostic": 0.0099, "B3LYP-D4_zero_point_energy_kJ_per_mol": 399.4, "symmetry_number": 24, "searched": {"relaxations by the learned potential": 264, "constitutions ranked by DFT": 7, "forms that DFT began to relax": 4}, "its_clusters_with_outer_waters": [{"hydrogen_bonds_given_to_the_outer_waters": 12, "hydrogen_bonds_taken_from_them": 1, "ωB97M-V_charge_on_them_e": 1.03, "B3LYP-D4_bonds_to_the_centre_Å": {"H₂O": [1.981, 1.985, 1.989, 1.994, 2.031, 2.034]}, "ωB97M-V_chemical_potential_less_that_with_no_outer_waters_kJ_per_mol": -91.6}, {"hydrogen_bonds_given_to_the_outer_waters": 12, "hydrogen_bonds_taken_from_them": 2, "ωB97M-V_charge_on_them_e": 1.04, "B3LYP-D4_bonds_to_the_centre_Å": {"H₂O": [1.981, 1.982, 1.991, 1.997, 2.013, 2.026]}, "ωB97M-V_chemical_potential_less_that_with_no_outer_waters_kJ_per_mol": -92.7}, {"hydrogen_bonds_given_to_the_outer_waters": 12, "hydrogen_bonds_taken_from_them": 1, "ωB97M-V_charge_on_them_e": 1.04, "B3LYP-D4_bonds_to_the_centre_Å": {"H₂O": [1.988, 1.988, 1.991, 1.993, 2.008, 2.031]}, "ωB97M-V_chemical_potential_less_that_with_no_outer_waters_kJ_per_mol": -103.5}]}, {"species": "CH₅N", "spin": "singlet", "most_positive_proton": {"on": "N", "ωB97M-V_charge_e": 0.294, "B3LYP-D4_bond_length_Å": 1.022}, "ωB97M-V_most_negative_donor's_charge_e": -0.73, "ωB97M-V_levels_eV": {"highest filled": -9.312, "lowest empty": 1.459}, "ωB97M-V_dipole_D": 1.86, "ωB97M-V_SMD_solvation_energy_kJ_per_mol": -15.6, "CCSD_T1_diagnostic": 0.0084, "B3LYP-D4_zero_point_energy_kJ_per_mol": 166.5, "symmetry_number": 1, "searched": {"relaxations by the learned potential": 88, "constitutions ranked by DFT": 1, "forms that DFT began to relax": 2}, "its_clusters_with_outer_waters": [{"hydrogen_bonds_given_to_the_outer_waters": 1, "hydrogen_bonds_taken_from_them": 1, "ωB97M-V_charge_on_them_e": -0.14, "ωB97M-V_chemical_potential_less_that_with_no_outer_waters_kJ_per_mol": 17.2}, {"hydrogen_bonds_given_to_the_outer_waters": 1, "hydrogen_bonds_taken_from_them": 1, "ωB97M-V_charge_on_them_e": -0.12, "ωB97M-V_chemical_potential_less_that_with_no_outer_waters_kJ_per_mol": 16.0}, {"hydrogen_bonds_given_to_the_outer_waters": 0, "hydrogen_bonds_taken_from_them": 1, "ωB97M-V_charge_on_them_e": -0.13, "ωB97M-V_chemical_potential_less_that_with_no_outer_waters_kJ_per_mol": 8.6}]}, {"species": "[Ga(CH₅N)(H₂O)₅]³⁺", "spin": "singlet", "coordination_number": 6, "shape": "octahedral", "opposite_each_other": ["H₂O and H₂O", "H₂O and H₂O", "H₂O and amine N of CH₅N"], "bonds_to_the_centre": [{"donor": "amine N of CH₅N", "B3LYP-D4_lengths_Å": [2.013], "ωB97M-V_bond_orders": [0.49]}, {"donor": "H₂O", "B3LYP-D4_lengths_Å": [2.009, 2.017, 2.023, 2.03, 2.032], "ωB97M-V_bond_orders": [0.39, 0.4, 0.4, 0.39, 0.38]}], "ωB97M-V_charges_e": {"Ga": 1.4, "CH₅N": 0.35, "H₂O, on average": 0.25}, "most_positive_proton": {"on": "O", "ωB97M-V_charge_e": 0.457, "B3LYP-D4_bond_length_Å": 0.974}, "ωB97M-V_levels_eV": {"highest filled": -12.185, "lowest empty": 0.106}, "ωB97M-V_dipole_D": 7.49, "ωB97M-V_SMD_solvation_energy_kJ_per_mol": -1935.0, "CCSD_T1_diagnostic": 0.0099, "B3LYP-D4_zero_point_energy_kJ_per_mol": 512.4, "symmetry_number": 4, "searched": {"relaxations by the learned potential": 132, "constitutions ranked by DFT": 3, "forms that DFT began to relax": 6}, "B3LYP-D4_harmonic_wavenumbers_cm⁻¹": "27 57 94 117 126 133 136 163 179 181 184 204 217 219 240 253 268 332 338 399 402 419 462 473 480 484 492 510 675 702 745 764 767 792 1026 1049 1092 1303 1343 1436 1454 1461 1573 1584 1591 1604 1622 1624 3071 3167 3190 3448 3502 3708 3711 3713 3715 3720 3781 3781 3785 3785 3792", "B3LYP-D4_atoms_Å": "Ga 0.000 0.000 0.000; C -0.704 2.884 0.598; N -0.953 1.743 -0.322; H 0.343 3.194 0.515; H -0.910 2.569 1.628; H -1.360 3.724 0.332; H -0.754 2.039 -1.285; H -1.956 1.524 -0.321; O 1.115 0.152 -1.674; O -0.979 -0.274 1.749; O -1.441 -0.985 -1.039; O 0.907 -1.796 0.272; O 1.532 0.817 1.011; H 0.697 0.485 -2.488; H 1.619 -0.643 -1.924; H -1.933 -0.080 1.782; H -0.858 -1.137 2.185; H -1.140 -1.514 -1.800; H -2.040 -1.554 -0.523; H 0.337 -2.584 0.226; H 1.462 -1.896 1.067; H 1.544 0.700 1.977; H 2.432 0.627 0.689", "its_clusters_with_outer_waters": [{"hydrogen_bonds_given_to_the_outer_waters": 11, "hydrogen_bonds_taken_from_them": 1, "ωB97M-V_charge_on_them_e": 0.91, "B3LYP-D4_bonds_to_the_centre_Å": {"amine N of CH₅N": [2.052], "H₂O": [1.993, 2.01, 2.013, 2.015, 2.02]}, "ωB97M-V_chemical_potential_less_that_with_no_outer_waters_kJ_per_mol": -91.5}], "the_first_cluster's_B3LYP-D4_atoms_Å": "Ga 0.000 0.000 0.000; C 0.041 2.999 0.609; N -0.714 1.923 -0.071; H 1.041 3.082 0.167; H 0.144 2.753 1.673; H -0.484 3.960 0.507; H -0.828 2.162 -1.060; H -1.667 1.894 0.313; O 0.885 0.326 -1.781; O -0.809 -0.187 1.831; O -1.705 -0.600 -0.886; O 0.610 -1.925 -0.032; O 1.731 0.471 0.869; H 0.271 0.531 -2.548; H 1.475 -0.412 -2.079; H -1.647 0.341 1.938; H -1.012 -1.093 2.199; H -1.565 -1.110 -1.736; H -2.285 -1.172 -0.313; H -0.072 -2.641 -0.180; H 1.196 -2.225 0.721; H 1.813 0.196 1.818; H 2.569 0.171 0.402; O -3.000 1.336 1.854; H -3.822 0.845 1.692; H -3.178 1.879 2.637; O -1.637 -2.489 2.855; H -1.877 -2.466 3.794; H -1.064 -3.294 2.722; O 1.989 -0.418 3.419; H 1.200 -0.302 3.974; H 2.733 -0.096 3.953; O -3.360 -3.724 -3.335; H -4.210 -3.350 -3.051; H -3.532 -4.073 -4.224; O -0.806 0.728 -3.773; H -1.109 -0.207 -3.802; H -0.392 0.895 -4.634; O 2.456 -1.834 -2.158; H 2.585 -2.412 -2.925; H 1.861 -2.302 -1.540; O -1.130 -3.924 -0.339; H -1.998 -3.502 -0.146; H -1.206 -4.319 -1.221; O 3.919 -0.293 -0.398; H 3.586 -0.929 -1.070; H 4.525 -0.803 0.161; O -3.138 -2.316 0.595; H -2.795 -2.378 1.518; H -4.104 -2.367 0.642; O -1.355 -1.902 -3.176; H -2.082 -2.568 -3.287; H -0.528 -2.409 -3.178; O -0.043 -4.553 2.192; H -0.361 -4.540 1.265; H 0.795 -4.043 2.168; O 2.106 -2.770 1.994; H 2.147 -1.998 2.606; H 3.024 -2.997 1.782"}], "run_times": ["a search by a learned potential (OrbMol-v2, with a cheap continuum), with single points by B3LYP-D4 in C-PCM water in PySCF, 3 runs (3 to 22 atoms): 18 to 231 s each on 8 vCPUs (AMD EPYC).", "relaxation of the likeliest forms by B3LYP-D4 in C-PCM water, in PySCF, 2 runs (19 to 23 atoms): 287 to 484 s each on 8 vCPUs (AMD EPYC).", "a search by a learned potential (OrbMol-v2, with a cheap continuum), with single points and forces by B3LYP-D4 in C-PCM water in PySCF, 2 runs (22 to 23 atoms): 124 to 244 s each on 8 vCPUs (AMD EPYC, Intel Xeon).", "relaxation of the likeliest forms by B3LYP-D4 in C-PCM water, in PySCF, 2 runs (3 to 7 atoms): 17 to 32 s each on 4 vCPUs (AMD EPYC).", "vibrations by B3LYP-D4 in C-PCM water, in PySCF, 2 runs (3 to 7 atoms): 5 to 25 s each on 4 vCPUs (AMD EPYC).", "def2-TZVPD single points in PySCF, in four functionals in SMD water, and in ωB97M-V also in C-PCM and a vacuum, 8 runs (3 to 23 atoms): 11 to 540 s each on 4 vCPUs (AMD EPYC, Intel Xeon).", "vibrations by B3LYP-D4 in C-PCM water, in PySCF, 2 runs (19 to 23 atoms): 291 to 524 s each on 16 vCPUs (AMD EPYC, Intel Xeon).", "a search of outer waters by a learned potential (OrbMol-v2, with a cheap continuum), 7 runs (43 to 59 atoms): 645 to 1,276 s each on 32 vCPUs (AMD EPYC, Intel Xeon).", "relaxation with outer waters by B3LYP-D4 in C-PCM water, in PySCF, 7 runs (43 to 59 atoms): 284 to 1,029 s each on 16 vCPUs (AMD EPYC, Intel Xeon).", "vibrations with outer waters by B3LYP-D4 in C-PCM water, in PySCF, 12 runs (43 to 59 atoms): 957 to 2,632 s each on 32 vCPUs (AMD EPYC, Intel Xeon).", "def2-TZVPD single points in PySCF, in three functionals in SMD water, 3 runs (55 atoms): 912 to 1,044 s each on 16 vCPUs (AMD EPYC).", "def2-TZVPD single points in PySCF, in three functionals in SMD water, 3 runs (43 atoms): 706 to 747 s each on 8 vCPUs (AMD EPYC).", "def2-TZVPD single points in PySCF, in three functionals in SMD water (59 atoms): 849 s on 32 vCPUs (AMD EPYC)."]}